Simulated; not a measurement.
{"formula": "CoRh2Pt", "space_group": "I-4m2", "property": "magnetocrystalline anisotropy and orbital moments", "method": {"name": "r²SCAN with spin–orbit coupling, in the projected form, by second variation, summed by tetrahedra", "program": "dft", "known_error": "On 20 ferromagnetic metals in our tests, given their measured structures and orders, it had the measured easy direction for 16 and the anisotropy constant within a factor of two for 10, but another order can reverse its sign. r²SCAN has no unique form for spins that can tilt. On 60 random magnets with small cells, in the DFT code but with smearing, older PAW data and coarser k-meshes, the spin–orbit part in its multicollinear form, which we trust less, differed from the projected form's by a median of 21%, and had the other sign for 6. In the projected form, second variation came within 10% of self-consistent runs for 56 of the 58 of those that had both."}, "notes": ["The anisotropy field is 2K/M, the magnetic hardness is √(K/μ₀M²), and the bound on the energy product is for a coercivity as large as that field.", "With so heavy an element, second variation can be a third off a self-consistent result.", "The anisotropy is for 0 K, and includes the dipolar energy. We haven't tested the orbital moments against measurements.", "An element's sites are numbered as they come in the structure.", "The remaining notes are on the crystal's structure and ground state.", "r²SCAN puts the magnetic metals Cr, Fe and Co too low in energy beside many of their compounds, so one that has been made can seem unstable, most of all where that element is among its competing phases.", "r²SCAN can give a metal moments that are too large, or that the real one lacks, and can choose the wrong order."], "values": {"anisotropy_constant_MJ_per_m3": 1.79, "anisotropy_energy_meV_per_magnetic_atom": 0.61, "easy_axis": "c", "direction_is_clear_of_the_k_point_error": true, "anisotropy_field_T": 7.3, "magnetic_hardness_parameter": 2.43, "bound_on_the_energy_product_kJ_per_m3": 76, "spin_magnetisation_T": 0.62, "orbital_moments_μB": {"spins along c": {"Co": 0.088, "Rh1": 0.001, "Rh2": 0.016, "Pt": 0.041}, "spins along a": {"Co": 0.086, "Rh1": 0.003, "Rh2": 0.028, "Pt": 0.048}}}, "structure": {"cell": {"a": 3.819, "c": 7.48}, "sites": [["Co", "2a", 0, 0, 0], ["Rh", "2b", 0, 0, 0.5], ["Rh", "2c", 0, 0.5, 0.25], ["Pt", "2d", 0, 0.5, 0.75]], "relaxed_in": "r²SCAN", "starting_structure": "a calculated one from the Alexandria database"}, "ground_state": {"method": "r²SCAN", "program": "dft", "energy_above_hull_meV_per_atom": 29, "magnetic_order": "ferromagnetic"}, "notes_on_the_results": {"notes": ["Spin–orbit coupling is added to the collinear state by second variation. In r²SCAN the spin moments within atomic spheres are Co 2.23, Rh1 0.16, Rh2 0.42, Pt 0.22 μB. The magnetic atoms are taken to be those of Co.", "The easy axis is c. Spins at right angles to it, along a, cost 0.61 meV per magnetic atom more, so K = 1.79 MJ/m³, to within about 0.16 from the k-points and how they are summed.", "In meV per magnetic atom, the energy along a less that along c is made of +0.50 from spin–orbit coupling in second variation with smearing, +0.11 from removing the smearing and +0.00 from the dipolar fields between the atoms (without a sample's shape). Half the change in each element's spin–orbit energy is Co −0.19, Rh −0.02, Pt +0.64. That splits what two elements cause together equally between them, and would add up to the first part if second order were exact.", "Orbital moments are means over a site's atoms, projected on orthogonalised (Löwdin) atomic orbitals, in second variation, and positive where parallel to the atom's spin.", "The dipolar part is summed over the spin density of the run without spin–orbit coupling. It leaves out each atom's field on itself, taking an atom to be all the points that lie nearest to it.", "In its projected form, r²SCAN sees the spin density only along the direction that is being tested, so a tilt of the spins away from that direction has no exchange field.", "The finest k-mesh has 23,328 points. The directions' energies are summed on it by tetrahedra, which have no smearing but converge more slowly with the k-mesh. The density, the spin and orbital moments and the elements' shares have a Gaussian smearing of 0.1 eV. The PAW data and the cutoff, of 627 eV, are the defaults of the DFT code."]}, "run_times": {"this_property": ["r²SCAN single point (4 atoms, 864 k-points, spin-polarised): 61 s on 4 vCPUs (Intel Xeon).", "NumPy and SciPy, dipolar sum over the spin density: 3 s on 4 vCPUs (Intel Xeon).", "r²SCAN single point with force-theorem magnetic anisotropy, continued from the converged state, 2 runs (4 atoms, 864 k-points, spin-polarised): 5.9 min (6,912-point k-mesh for the non-self-consistent bands) and 14 min (23,328-point k-mesh for the non-self-consistent bands) on 4 vCPUs (Intel Xeon).", "Together these used 82 vCPU-minutes."]}}